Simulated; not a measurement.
{"material": "amorphous Al₂Sn₂O₇ on AlGaAs₂", "family": "amorphous insulators on silicon, germanium and other cubic channels", "design": {"channel": "AlGaAs2", "host": "Sn", "guest": "Al", "share": 0.5, "nitrogen": 0}, "what": "one periodic stack of amorphous Al₂Sn₂O₇ and AlGaAs₂(001), with two interfaces", "formula": "Al50Ga24Sn26As40O103", "method": "A stack is periodic, with two abrupt interfaces on AlGaAs₂(001), and has no native oxide, interlayer, hydrogen or fixed charge. Both of the channel's faces end in Al and Ga. The insulator has just enough extra anions to take the electrons of the faces' cut bonds. The channel is an unstrained, ordered cell of eight atoms, and not a random alloy. The insulator was melted and quenched between the faces by the learned potential PET-MAD, with every mass set to 25 u, under restraints that keep the channel whole, its back bonds free of anions, the anions apart and the film unpolarised. Then r²SCAN relaxed it for up to about eight steps at one k-point, with the channel's inner planes held, and lined up the two sides by the potentials at their atoms. The insulator's edges are medians over 6 cells of the glass alone, which PET-MAD quenched and r²SCAN relaxed. They are from PBE0 with 1/ε∞ of exact exchange, in one snapshot of PET-MAD's zero-point and 300 K vibrations. The channel's edges are HSE06's at r²SCAN's lattice, with the valence edge raised as spin–orbit coupling raises r²SCAN's. The code is our DFT code, but for the channel's lattice and spin–orbit shift and the glass's ε∞, which are VASP's.", "check_against_measurements": {"summary": "This method failed its check, against internal photoemission from one group on 12 channels and photoemission from seven groups on silicon. Between channels, a change in the insulator's conduction edge over the channel's valence edge was 0.68 eV off (root mean square), where 0.5 was allowed and predicting no change gives 0.70. A change of insulator was 0.69 eV off for electrons, against 0.64, and 0.87 for holes, against 0.92. Without silica, both were about twice as far off as predicting no change. Against internal photoemission, the conduction edges of insulators other than silica lay 0.5 eV too low on silicon, on average, and 0.5 eV too high on germanium. Barriers for holes were 0.7 eV too high on average, and Al₂O₃'s and HfO₂'s on silicon 0.9 to 2.3 eV too high. Nine of the alloy channels weren't compared, SiGe among them. The channel's gap, which the barrier for electrons subtracts, is unchecked, as are the density, the permittivity and the bonds.", "properties": {}}, "caveats": ["The potential feels no long-range field, and it sets where the ions near the interface end up, and so the interface's dipole. Melting eight pairs again in r²SCAN moved their mean barriers by up to 0.7 eV, and the standard errors leave that out.", "A stack has a gap if r²SCAN gives it over 0.3 eV at its one k-point. The others are averaged in, and the mean is unsound if they are the majority.", "By our own rule, a cell is partly crystallised if its cations' strongest Bragg peak is over half a perfect crystal's. Glassy ones have 0.15 to 0.4 of it, and some lie between.", "The hybrid's gaps of these glasses can miss those of real films by about 2 eV either way. Silica's is 9.9 eV against a measured 8.9 (Afanas'ev and Stesmans, 2000)."], "this_stack": {"electron_barrier_ev": null, "hole_barrier_ev": null, "r2scan_gap_at_one_k_point_ev": 0.036}, "mean_of_all_stacks": {"electron_barrier_ev": null, "hole_barrier_ev": null, "percent_with_a_gap": 0.0}, "partly_crystallised": false, "strongest_bragg_peak_of_the_cations": 0.239, "mean_atom_of_the_channel_faces": {"bonds_to_insulator_anions": 2.25, "bonds_to_insulator_cations": 0.188, "bonds_along_the_face": 0.0, "share_with_under_four_bonds": 0.0}, "largest_force_left_ev_angstrom": 0.067, "quench_ps": 14.7, "structure_from_learned_potential": {"lattice_angstrom": [[11.347, 0.0, 0.0], [0.0, 11.347, 0.0], [0.0, 0.0, 30.658]], "sites_fractional": [["Al", 0.9944, 0.002, 0.4763], ["Ga", 0.218, 0.2121, 0.4695], ["Al", 0.9593, 0.462, 0.4677], ["Ga", 0.2833, 0.754, 0.4621], ["Al", 0.4814, 0.9638, 0.4615], ["Ga", 0.7361, 0.2434, 0.4625], ["Al", 0.5263, 0.5271, 0.4613], ["Ga", 0.759, 0.7785, 0.4586], ["As", 0.1176, 0.3673, 0.4223], ["As", 0.3651, 0.1138, 0.4197], ["As", 0.1279, 0.875, 0.4235], ["As", 0.3798, 0.6171, 0.4124], ["As", 0.6197, 0.3739, 0.4155], ["As", 0.873, 0.1176, 0.4204], ["As", 0.6218, 0.8749, 0.4102], ["As", 0.8736, 0.6202, 0.4205], ["Al", 0.9953, 0.2464, 0.373], ["Ga", 0.2441, 0.9933, 0.3723], ["Al", 0.0044, 0.7495, 0.3752], ["Ga", 0.2434, 0.4932, 0.3725], ["Al", 0.4913, 0.2438, 0.3727], ["Ga", 0.752, 0.0024, 0.3703], ["Al", 0.4984, 0.7461, 0.3682], ["Ga", 0.751, 0.499, 0.3713], ["As", 0.1246, 0.125, 0.3239], ["As", 0.3754, 0.375, 0.3239], ["As", 0.1246, 0.625, 0.3239], ["As", 0.3754, 0.875, 0.3239], ["As", 0.6246, 0.125, 0.3239], ["As", 0.8754, 0.375, 0.3239], ["As", 0.6246, 0.625, 0.3239], ["As", 0.8754, 0.875, 0.3239], ["Al", 0.0, 0.0, 0.2776], ["Ga", 0.25, 0.25, 0.2776], ["Al", 0.0, 0.5, 0.2776], ["Ga", 0.25, 0.75, 0.2776], ["Al", 0.5, 0.0, 0.2776], ["Ga", 0.75, 0.25, 0.2776], ["Al", 0.5, 0.5, 0.2776], ["Ga", 0.75, 0.75, 0.2776], ["As", 0.1246, 0.375, 0.2313], ["As", 0.3754, 0.125, 0.2313], ["As", 0.1246, 0.875, 0.2313], ["As", 0.3754, 0.625, 0.2313], ["As", 0.6246, 0.375, 0.2313], ["As", 0.8754, 0.125, 0.2313], ["As", 0.6246, 0.875, 0.2313], ["As", 0.8754, 0.625, 0.2313], ["Al", 0.0, 0.25, 0.1851], ["Ga", 0.25, 0.0, 0.1851], ["Al", 0.0, 0.75, 0.1851], ["Ga", 0.25, 0.5, 0.1851], ["Al", 0.5, 0.25, 0.1851], ["Ga", 0.75, 0.0, 0.1851], ["Al", 0.5, 0.75, 0.1851], ["Ga", 0.75, 0.5, 0.1851], ["As", 0.1246, 0.125, 0.1388], ["As", 0.3754, 0.375, 0.1388], ["As", 0.1246, 0.625, 0.1388], ["As", 0.3754, 0.875, 0.1388], ["As", 0.6246, 0.125, 0.1388], ["As", 0.8754, 0.375, 0.1388], ["As", 0.6246, 0.625, 0.1388], ["As", 0.8754, 0.875, 0.1388], ["Al", 0.0084, 0.993, 0.0948], ["Ga", 0.2543, 0.2485, 0.0926], ["Al", 0.0041, 0.5003, 0.089], ["Ga", 0.2495, 0.7488, 0.0892], ["Al", 0.4996, 0.0002, 0.0922], ["Ga", 0.7503, 0.2516, 0.0901], ["Al", 0.503, 0.4952, 0.0904], ["Ga", 0.7508, 0.7491, 0.0914], ["As", 0.1376, 0.3751, 0.0437], ["As", 0.3884, 0.1366, 0.0478], ["As", 0.1173, 0.869, 0.0459], ["As", 0.3837, 0.623, 0.0436], ["As", 0.6214, 0.3694, 0.0411], ["As", 0.8935, 0.1272, 0.0527], ["As", 0.6225, 0.8721, 0.0468], ["As", 0.8801, 0.6321, 0.0435], ["Al", 0.0345, 0.2217, 0.0014], ["Ga", 0.2461, 0.0128, 0.0118], ["Al", 0.9637, 0.7646, 0.9847], ["Ga", 0.2807, 0.4828, 0.9945], ["Al", 0.5, 0.2715, 0.9784], ["Ga", 0.7648, 0.9999, 0.0112], ["Al", 0.5294, 0.7258, 0.9948], ["Ga", 0.7332, 0.5249, 0.0008], ["O", 0.2911, 0.6455, 0.7699], ["Al", 0.9044, 0.3869, 0.9256], ["Sn", 0.5862, 0.2039, 0.8349], ["O", 0.7201, 0.7263, 0.7519], ["O", 0.4911, 0.522, 0.7905], ["O", 0.719, 0.6022, 0.6635], ["Sn", 0.3452, 0.4118, 0.8986], ["Al", 0.1698, 0.2036, 0.8471], ["O", 0.4902, 0.691, 0.695], ["O", 0.4446, 0.6144, 0.562], ["O", 0.4476, 0.1217, 0.5806], ["O", 0.8374, 0.0896, 0.9037], ["O", 0.9196, 0.4724, 0.8071], ["Sn", 0.3825, 0.7745, 0.739], ["O", 0.1014, 0.6982, 0.9746], ["Al", 0.7657, 0.7502, 0.6319], ["Sn", 0.0021, 0.5607, 0.6689], ["Sn", 0.3636, 0.4461, 0.5444], ["Sn", 0.8589, 0.3477, 0.7483], ["O", 0.9169, 0.6938, 0.6422], ["O", 0.4269, 0.2554, 0.8692], ["O", 0.3305, 0.5295, 0.8424], ["O", 0.7011, 0.1086, 0.9761], ["O", 0.6755, 0.5983, 0.8639], ["Sn", 0.4798, 0.637, 0.6267], ["Al", 0.1515, 0.0339, 0.9304], ["O", 0.1339, 0.6725, 0.6904], ["Sn", 0.0717, 0.4475, 0.8374], ["Sn", 0.1053, 0.6112, 0.5432], ["O", 0.1596, 0.1005, 0.7145], ["O", 0.319, 0.8736, 0.801], ["O", 0.0199, 0.9093, 0.6931], ["O", 0.8471, 0.8413, 0.5931], ["O", 0.6995, 0.083, 0.603], ["Sn", 0.6622, 0.0269, 0.6623], ["O", 0.3825, 0.054, 0.7334], ["O", 0.4554, 0.7324, 0.8419], ["Al", 0.5908, 0.4062, 0.7751], ["O", 0.0359, 0.1128, 0.6374], ["O", 0.7499, 0.1364, 0.8253], ["O", 0.5777, 0.0526, 0.4903], ["Sn", 0.0786, 0.0744, 0.5716], ["Sn", 0.2289, 0.0078, 0.7655], ["O", 0.0119, 0.2928, 0.7113], ["O", 0.1321, 0.1151, 0.98], ["O", 0.9188, 0.2377, 0.5849], ["O", 0.6238, 0.7226, 0.6023], ["O", 0.8281, 0.0943, 0.6808], ["Sn", 0.8612, 0.6209, 0.7766], ["O", 0.4362, 0.1397, 0.9606], ["O", 0.8923, 0.8741, 0.4753], ["O", 0.2356, 0.6457, 0.5038], ["Sn", 0.2744, 0.7099, 0.8343], ["O", 0.9983, 0.7529, 0.5453], ["O", 0.1012, 0.1158, 0.4934], ["Sn", 0.1043, 0.6353, 0.9157], ["Sn", 0.826, 0.3434, 0.5489], ["O", 0.3466, 0.7768, 0.6253], ["O", 0.2759, 0.0316, 0.6462], ["Al", 0.3132, 0.1931, 0.5653], ["Sn", 0.1834, 0.2808, 0.7319], ["O", 0.3844, 0.3746, 0.9642], ["Sn", 0.6306, 0.6025, 0.72], ["O", 0.2032, 0.4757, 0.5689], ["O", 0.2447, 0.3206, 0.6686], ["Al", 0.0919, 0.8007, 0.7269], ["Al", 0.325, 0.4875, 0.7821], ["O", 0.0162, 0.2295, 0.8426], ["O", 0.9879, 0.4972, 0.5217], ["O", 0.242, 0.8591, 0.7169], ["O", 0.7236, 0.8084, 0.5188], ["O", 0.0955, 0.9143, 0.6123], ["O", 0.2381, 0.5219, 0.9352], ["O", 0.4796, 0.4306, 0.5002], ["O", 0.1183, 0.6681, 0.6069], ["O", 0.2743, 0.9562, 0.9521], ["Al", 0.0008, 0.7897, 0.6037], ["O", 0.7902, 0.4867, 0.9429], ["Al", 0.1238, 0.0066, 0.6638], ["O", 0.493, 0.9767, 0.653], ["O", 0.9256, 0.7084, 0.9258], ["O", 0.8994, 0.9824, 0.8372], ["O", 0.3068, 0.2735, 0.5154], ["O", 0.1997, 0.3457, 0.8684], ["Al", 0.7048, 0.4582, 0.637], ["O", 0.5597, 0.4392, 0.7161], ["O", 0.7192, 0.5039, 0.7661], ["O", 0.357, 0.3365, 0.5974], ["Al", 0.395, 0.0829, 0.6769], ["O", 0.3315, 0.5533, 0.6506], ["O", 0.6312, 0.3747, 0.8348], ["O", 0.004, 0.4803, 0.8978], ["O", 0.6106, 0.0969, 0.8885], ["O", 0.7942, 0.3547, 0.6656], ["O", 0.5448, 0.4644, 0.6336], ["O", 0.8703, 0.7417, 0.8274], ["O", 0.7617, 0.8812, 0.8999], ["O", 0.9806, 0.7371, 0.7583], ["Al", 0.8721, 0.9512, 0.7013], ["O", 0.2404, 0.7603, 0.8953], ["O", 0.9624, 0.2925, 0.9615], ["Sn", 0.4205, 0.378, 0.6748], ["Al", 0.9385, 0.875, 0.7969], ["Sn", 0.5998, 0.086, 0.5513], ["Al", 0.35, 0.8451, 0.9226], ["Al", 0.517, 0.1075, 0.7541], ["O", 0.9156, 0.5202, 0.7224], ["O", 0.4917, 0.0603, 0.8098], ["Sn", 0.4145, 0.0979, 0.901], ["O", 0.255, 0.033, 0.5579], ["O", 0.8504, 0.3576, 0.4839], ["O", 0.1145, 0.6256, 0.8474], ["O", 0.7998, 0.3034, 0.894], ["O", 0.1691, 0.4205, 0.7827], ["Sn", 0.3722, 0.9462, 0.5983], ["O", 0.0373, 0.9501, 0.9145], ["Al", 0.5065, 0.586, 0.8449], ["O", 0.513, 0.904, 0.5614], ["O", 0.2271, 0.1076, 0.8871], ["O", 0.1659, 0.2288, 0.5837], ["O", 0.0443, 0.4187, 0.6346], ["Al", 0.8901, 0.9518, 0.9245], ["Sn", 0.9248, 0.2417, 0.6518], ["O", 0.4139, 0.8384, 0.4851], ["O", 0.6006, 0.6473, 0.4829], ["Al", 0.8928, 0.1412, 0.8504], ["O", 0.8761, 0.8985, 0.9791], ["O", 0.4204, 0.9329, 0.88], ["O", 0.9542, 0.9965, 0.5353], ["O", 0.2176, 0.1708, 0.7931], ["O", 0.6092, 0.3, 0.9371], ["O", 0.4528, 0.7817, 0.9533], ["Al", 0.4844, 0.8946, 0.8242], ["O", 0.4991, 0.5006, 0.8946], ["O", 0.6288, 0.0205, 0.7292], ["Al", 0.7355, 0.9914, 0.8565], ["O", 0.6518, 0.899, 0.8222], ["Al", 0.8733, 0.8531, 0.535], ["O", 0.0879, 0.9081, 0.779], ["Al", 0.6778, 0.8837, 0.763], ["Sn", 0.7911, 0.7155, 0.8847], ["Sn", 0.5611, 0.745, 0.5354], ["O", 0.6378, 0.634, 0.9771], ["Al", 0.7162, 0.1784, 0.9268], ["O", 0.7021, 0.2263, 0.5241], ["Al", 0.1894, 0.3626, 0.6138], ["O", 0.5194, 0.8428, 0.7659], ["Sn", 0.666, 0.433, 0.8978], ["O", 0.5587, 0.2514, 0.7712], ["O", 0.7532, 0.8712, 0.6723], ["Al", 0.2346, 0.6765, 0.6442], ["O", 0.8333, 0.9249, 0.7561], ["O", 0.3428, 0.3776, 0.7392], ["O", 0.4801, 0.2106, 0.6804], ["O", 0.7559, 0.4661, 0.5835]]}, "structure_after_r2scan": {"lattice_angstrom": [[11.347, 0.0, 0.0], [0.0, 11.347, 0.0], [0.0, 0.0, 30.658]], "sites_fractional": [["Al", 0.9884, 0.0097, 0.4757], ["Ga", 0.2125, 0.2206, 0.4684], ["Al", 0.9571, 0.4694, 0.4653], ["Ga", 0.2847, 0.7556, 0.4622], ["Al", 0.4823, 0.97, 0.4614], ["Ga", 0.7344, 0.248, 0.4618], ["Al", 0.5304, 0.5326, 0.4619], ["Ga", 0.7541, 0.7805, 0.4587], ["As", 0.1161, 0.3731, 0.4215], ["As", 0.3618, 0.118, 0.4207], ["As", 0.1296, 0.8767, 0.4242], ["As", 0.3804, 0.6183, 0.413], ["As", 0.6184, 0.3773, 0.4153], ["As", 0.8698, 0.1227, 0.4195], ["As", 0.6202, 0.8783, 0.41], ["As", 0.8704, 0.626, 0.4196], ["Al", 0.9961, 0.2486, 0.3725], ["Ga", 0.2451, 0.995, 0.3722], ["Al", 0.0047, 0.7515, 0.3749], ["Ga", 0.2446, 0.4946, 0.372], ["Al", 0.4908, 0.2441, 0.3729], ["Ga", 0.7519, 0.0032, 0.37], ["Al", 0.4984, 0.7472, 0.3681], ["Ga", 0.7507, 0.5, 0.3707], ["As", 0.1246, 0.125, 0.3239], ["As", 0.3754, 0.375, 0.3239], ["As", 0.1246, 0.625, 0.3239], ["As", 0.3754, 0.875, 0.3239], ["As", 0.6246, 0.125, 0.3239], ["As", 0.8754, 0.375, 0.3239], ["As", 0.6246, 0.625, 0.3239], ["As", 0.8754, 0.875, 0.3239], ["Al", 0.0, 0.0, 0.2776], ["Ga", 0.25, 0.25, 0.2776], ["Al", 0.0, 0.5, 0.2776], ["Ga", 0.25, 0.75, 0.2776], ["Al", 0.5, 0.0, 0.2776], ["Ga", 0.75, 0.25, 0.2776], ["Al", 0.5, 0.5, 0.2776], ["Ga", 0.75, 0.75, 0.2776], ["As", 0.1246, 0.375, 0.2313], ["As", 0.3754, 0.125, 0.2313], ["As", 0.1246, 0.875, 0.2313], ["As", 0.3754, 0.625, 0.2313], ["As", 0.6246, 0.375, 0.2313], ["As", 0.8754, 0.125, 0.2313], ["As", 0.6246, 0.875, 0.2313], ["As", 0.8754, 0.625, 0.2313], ["Al", 0.0, 0.25, 0.1851], ["Ga", 0.25, 0.0, 0.1851], ["Al", 0.0, 0.75, 0.1851], ["Ga", 0.25, 0.5, 0.1851], ["Al", 0.5, 0.25, 0.1851], ["Ga", 0.75, 0.0, 0.1851], ["Al", 0.5, 0.75, 0.1851], ["Ga", 0.75, 0.5, 0.1851], ["As", 0.1246, 0.125, 0.1388], ["As", 0.3754, 0.375, 0.1388], ["As", 0.1246, 0.625, 0.1388], ["As", 0.3754, 0.875, 0.1388], ["As", 0.6246, 0.125, 0.1388], ["As", 0.8754, 0.375, 0.1388], ["As", 0.6246, 0.625, 0.1388], ["As", 0.8754, 0.875, 0.1388], ["Al", 0.0048, 0.9964, 0.0945], ["Ga", 0.2516, 0.2525, 0.0926], ["Al", 0.0022, 0.5019, 0.089], ["Ga", 0.2482, 0.7494, 0.0899], ["Al", 0.5004, 0.0003, 0.0918], ["Ga", 0.7482, 0.2531, 0.0909], ["Al", 0.5001, 0.4977, 0.0899], ["Ga", 0.7492, 0.7506, 0.0916], ["As", 0.1343, 0.3772, 0.0427], ["As", 0.3858, 0.1381, 0.0475], ["As", 0.1151, 0.8702, 0.0455], ["As", 0.3794, 0.6259, 0.0425], ["As", 0.6193, 0.3704, 0.0405], ["As", 0.8907, 0.1316, 0.0516], ["As", 0.6216, 0.8722, 0.0453], ["As", 0.8789, 0.635, 0.0427], ["Al", 0.0308, 0.2253, 0.0002], ["Ga", 0.2429, 0.0157, 0.0111], ["Al", 0.9658, 0.7724, 0.9859], ["Ga", 0.2748, 0.4871, 0.9937], ["Al", 0.4953, 0.2776, 0.9779], ["Ga", 0.7635, 0.0022, 0.0107], ["Al", 0.5248, 0.7273, 0.994], ["Ga", 0.7303, 0.5286, 0.001], ["O", 0.2879, 0.6553, 0.7682], ["Al", 0.9008, 0.3907, 0.9243], ["Sn", 0.5829, 0.2143, 0.8342], ["O", 0.7139, 0.7362, 0.7501], ["O", 0.4876, 0.5318, 0.7888], ["O", 0.7145, 0.6153, 0.6616], ["Sn", 0.3413, 0.42, 0.8976], ["Al", 0.1664, 0.2112, 0.8465], ["O", 0.4857, 0.7036, 0.6935], ["O", 0.4358, 0.6331, 0.5601], ["O", 0.4433, 0.1394, 0.5782], ["O", 0.8337, 0.0958, 0.9013], ["O", 0.9168, 0.4821, 0.8036], ["Sn", 0.3777, 0.7856, 0.7376], ["O", 0.0997, 0.7029, 0.9729], ["Al", 0.7592, 0.7646, 0.63], ["Sn", 0.9973, 0.5762, 0.6665], ["Sn", 0.3516, 0.4655, 0.5413], ["Sn", 0.8535, 0.3608, 0.7452], ["O", 0.9113, 0.7094, 0.6406], ["O", 0.4238, 0.2631, 0.8684], ["O", 0.3287, 0.5381, 0.8408], ["O", 0.7022, 0.1091, 0.974], ["O", 0.6724, 0.6068, 0.8632], ["Sn", 0.474, 0.6533, 0.6245], ["Al", 0.1499, 0.0401, 0.9297], ["O", 0.1285, 0.6877, 0.6882], ["Sn", 0.066, 0.4529, 0.8356], ["Sn", 0.0945, 0.6222, 0.5417], ["O", 0.1562, 0.1148, 0.7129], ["O", 0.3143, 0.8836, 0.7997], ["O", 0.0152, 0.9246, 0.691], ["O", 0.8407, 0.8558, 0.5915], ["O", 0.6928, 0.1007, 0.6025], ["Sn", 0.656, 0.0418, 0.6611], ["O", 0.3782, 0.0691, 0.7322], ["O", 0.4523, 0.7407, 0.8396], ["Al", 0.5859, 0.4159, 0.7733], ["O", 0.0306, 0.1287, 0.6351], ["O", 0.7453, 0.1461, 0.8237], ["O", 0.5785, 0.062, 0.4892], ["Sn", 0.0739, 0.0897, 0.5685], ["Sn", 0.2246, 0.0196, 0.7639], ["O", 0.0061, 0.3051, 0.7094], ["O", 0.1298, 0.1182, 0.9797], ["O", 0.9139, 0.2542, 0.5825], ["O", 0.6181, 0.7368, 0.6008], ["O", 0.8225, 0.1079, 0.6791], ["Sn", 0.8572, 0.6318, 0.774], ["O", 0.4356, 0.1442, 0.9598], ["O", 0.8879, 0.8824, 0.4741], ["O", 0.2306, 0.6458, 0.5032], ["Sn", 0.2707, 0.7181, 0.8327], ["O", 0.9897, 0.7639, 0.5437], ["O", 0.0957, 0.124, 0.4933], ["Sn", 0.1001, 0.6416, 0.9139], ["Sn", 0.8252, 0.3617, 0.5458], ["O", 0.3406, 0.7935, 0.6237], ["O", 0.2704, 0.0455, 0.6449], ["Al", 0.3093, 0.2112, 0.5633], ["Sn", 0.1779, 0.2948, 0.7295], ["O", 0.3787, 0.3792, 0.9628], ["Sn", 0.6253, 0.6121, 0.7178], ["O", 0.1922, 0.4889, 0.5676], ["O", 0.2364, 0.3393, 0.6666], ["Al", 0.0872, 0.8149, 0.7248], ["Al", 0.321, 0.4973, 0.7804], ["O", 0.0125, 0.2403, 0.8416], ["O", 0.977, 0.5066, 0.5204], ["O", 0.2385, 0.8716, 0.7155], ["O", 0.7161, 0.823, 0.5178], ["O", 0.089, 0.9298, 0.6099], ["O", 0.2323, 0.5271, 0.9338], ["O", 0.48, 0.4426, 0.5025], ["O", 0.112, 0.6835, 0.6048], ["O", 0.2725, 0.9615, 0.951], ["Al", 0.9942, 0.8053, 0.6017], ["O", 0.7876, 0.4898, 0.9427], ["Al", 0.1176, 0.0223, 0.6613], ["O", 0.4871, 0.9924, 0.6519], ["O", 0.9259, 0.7159, 0.9232], ["O", 0.8961, 0.9939, 0.834], ["O", 0.2994, 0.2902, 0.5132], ["O", 0.1975, 0.3541, 0.8663], ["Al", 0.699, 0.4722, 0.6343], ["O", 0.5522, 0.4504, 0.7141], ["O", 0.7153, 0.5124, 0.7636], ["O", 0.3498, 0.3559, 0.595], ["Al", 0.3885, 0.0982, 0.6757], ["O", 0.3261, 0.5704, 0.649], ["O", 0.6266, 0.3852, 0.8337], ["O", 0.9979, 0.486, 0.8957], ["O", 0.6073, 0.1048, 0.8871], ["O", 0.7863, 0.3669, 0.6635], ["O", 0.5391, 0.4817, 0.6318], ["O", 0.8656, 0.751, 0.8248], ["O", 0.7613, 0.8885, 0.8976], ["O", 0.9754, 0.7494, 0.7556], ["Al", 0.8662, 0.9643, 0.699], ["O", 0.2377, 0.7669, 0.8938], ["O", 0.9622, 0.2945, 0.9588], ["Sn", 0.4135, 0.3937, 0.6714], ["Al", 0.934, 0.8859, 0.7942], ["Sn", 0.5964, 0.1024, 0.5499], ["Al", 0.3478, 0.8503, 0.9216], ["Al", 0.5125, 0.1159, 0.7546], ["O", 0.9104, 0.5328, 0.7196], ["O", 0.487, 0.0694, 0.8096], ["Sn", 0.4124, 0.1046, 0.9001], ["O", 0.2515, 0.0486, 0.5563], ["O", 0.8504, 0.3629, 0.4809], ["O", 0.1115, 0.6313, 0.8455], ["O", 0.7946, 0.3096, 0.8924], ["O", 0.1645, 0.43, 0.7808], ["Sn", 0.368, 0.9632, 0.5967], ["O", 0.0345, 0.9592, 0.9125], ["Al", 0.5022, 0.5936, 0.8437], ["O", 0.509, 0.9199, 0.5608], ["O", 0.2252, 0.1161, 0.8866], ["O", 0.1612, 0.243, 0.5817], ["O", 0.0365, 0.4334, 0.6327], ["Al", 0.8878, 0.9594, 0.9238], ["Sn", 0.9174, 0.255, 0.6491], ["O", 0.4177, 0.8414, 0.4861], ["O", 0.605, 0.6543, 0.483], ["Al", 0.8883, 0.1517, 0.8489], ["O", 0.8757, 0.9026, 0.9779], ["O", 0.4185, 0.9395, 0.8792], ["O", 0.9465, 0.0089, 0.5342], ["O", 0.2129, 0.1791, 0.7926], ["O", 0.6056, 0.306, 0.9364], ["O", 0.4483, 0.7827, 0.952], ["Al", 0.4811, 0.903, 0.8232], ["O", 0.4953, 0.5085, 0.8935], ["O", 0.6239, 0.0328, 0.7281], ["Al", 0.7339, 0.0004, 0.8549], ["O", 0.6485, 0.9089, 0.8205], ["Al", 0.8648, 0.8669, 0.5335], ["O", 0.0833, 0.9197, 0.7763], ["Al", 0.6732, 0.8939, 0.7613], ["Sn", 0.7907, 0.7228, 0.8829], ["Sn", 0.5533, 0.7603, 0.5329], ["O", 0.6314, 0.6327, 0.9762], ["Al", 0.7125, 0.1841, 0.9258], ["O", 0.7001, 0.2402, 0.5233], ["Al", 0.1814, 0.3766, 0.6117], ["O", 0.5145, 0.8555, 0.7641], ["Sn", 0.6617, 0.4411, 0.8978], ["O", 0.5533, 0.261, 0.7702], ["O", 0.7464, 0.8852, 0.6705], ["Al", 0.2288, 0.6927, 0.6419], ["O", 0.828, 0.9351, 0.7536], ["O", 0.3374, 0.3895, 0.7371], ["O", 0.4703, 0.2273, 0.676], ["O", 0.7506, 0.4802, 0.5811]]}, "definitions": "The barrier for holes is the channel's valence edge less the insulator's, and that for electrons is the insulator's conduction edge less the channel's. By our own rule, the glass's valence edge passes over one filled level for every 20 anions, which in oxides usually puts it 0.2 to 0.7 eV under the highest, and with nitrogen can put it further. Its conduction edge passes over up to as many empty levels that are spread over fewer than ten atoms.", "notes_on_the_results": {"why_null": "Most of this design's stacks have no gap, so charge can cross their interfaces and pin the line-up. The mean barriers are left null, as are those of each stack with no gap."}, "run_times": ["r²SCAN and HSE06 on the channel's crystal in our DFT code (8 atoms): 41 s on 16 vCPUs (AMD EPYC).", "melt, quench and vibrations of the glass with PET-MAD, 6 runs (121 atoms): 2,527 to 3,013 s each on 4 vCPUs (AMD EPYC).", "r²SCAN relaxation of the glass in our DFT code, 6 runs (121 atoms): 102 to 208 s each on 16 vCPUs (AMD EPYC, Intel Xeon).", "levels of the glass in our DFT code, once with HSE06 and twice with dielectric-dependent PBE0, 6 runs (121 atoms): 276 to 430 s each on 16 vCPUs (AMD EPYC, Intel Xeon).", "melt and quench of the insulator on the channel with PET-MAD, 10 runs (243 atoms): 783 to 2,420 s each on 16 vCPUs (AMD EPYC, Intel Xeon).", "r²SCAN relaxation of the stack in our DFT code, 10 runs (243 atoms): 183 to 547 s each on 16 vCPUs (AMD EPYC, Intel Xeon)."]}